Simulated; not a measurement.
{"formula": "BaNiSn2", "space_group": "Cmmm", "property": "Bader charges", "method": {"name": "r²SCAN, with Bader's analysis of the density", "program": "our DFT code", "known_error": "In our tests on over 100 crystals, our DFT code's and VASP's mean charges of an element differed by 0.01 e in the median, and by about 0.3 e at most, in perchlorates, where our DFT code's match a calculation with all the electrons."}, "notes": ["Sites are numbered by element in the order of the structure's list, and are given only where an element's atoms differ by 0.05 e or more.", "A Bader charge is not an oxidation state: in a salt it's usually smaller, and in an alloy it also counts how the atoms share the space.", "Our own script averages the atoms' charges, and gives any maximum of the density on a bond between two like atoms of a non-metal or metalloid to those atoms.", "Electrons between the atoms, as in an electride, count as an atom's unless the density has a maximum there.", "The values leave out spin–orbit coupling."], "caution": "The crystal's structure or ground state is in some doubt; see the notes after the results.", "structure": {"cell": {"a": 4.65, "b": 18.752, "c": 4.844}, "sites": [["Ba", "4i", 0, 0.3563, 0], ["Ni", "4j", 0, 0.0659, 0.5], ["Sn", "2a", 0, 0, 0], ["Sn", "2c", 0.5, 0, 0.5], ["Sn", "4j", 0, 0.2036, 0.5]], "relaxed_in": "r²SCAN", "starting_structure": "a calculated one from the Alexandria database"}, "values": {"mean_charges_e": {"Ba": 1.21, "Ni": -0.39, "Sn": -0.41}, "charges_of_unlike_sites_e": {"Sn1": -0.24, "Sn2": -0.14, "Sn3": -0.63}, "mean_basin_volumes_Å3": {"Ba": 27.1, "Ni": 17.1, "Sn": 30.7}}, "ground_state": {"method": "r²SCAN", "program": "our DFT code", "energy_above_hull_meV_per_atom": 59, "magnetic_order": "none"}, "notes_on_the_results": {"notes": ["The remaining notes are on the crystal's structure and ground state.", "Another structure of this formula, one built by analogy with a form of SrNiSn₂, in space group Cmcm, lies 29 meV per atom below the crystal."]}, "run_times": {"this_property": ["Our DFT code, r²SCAN single point with Bader charges (8 atoms, 450 k-points): 52 s on 4 vCPUs (Intel Xeon)."]}}